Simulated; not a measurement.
{"formula": "TbPaSe4", "space_group": "C2/m", "property": "band gap", "method": {"name": "HSE06, without phonons or spin–orbit coupling, but for the values that name the coupling", "program": "our DFT code", "known_error": "In our three tests on gaps that end in an empty f level, HSE06 without spin–orbit coupling lay 0 to 1.1 eV above the measured optical gap."}, "notes": ["Real 4f levels can lie within the gap, and absorb light below it.", "Coordinates of k are in the reciprocal axes of the conventional cell.", "The remaining notes are on the crystal's structure and ground state.", "Few compounds of Pa have been made, so a missing competing phase is likelier than usual.", "Tb is calculated as trivalent, with its 4f electrons held in the core, so their moment and levels are left out. Its PAW file is pslibrary's, regenerated with an added f projector that was set by agreement with VASP.", "The ground state's values with spin–orbit coupling are our DFT code's without it, plus the changes that VASP finds in r²SCAN, since our DFT code can't add it with our PAW files that hold 4f electrons in the core."], "caution": "The crystal's structure or ground state is in some doubt; see the notes after the results.", "values": {"band_gap_eV": 1.87, "gap_type": "indirect", "valence_top_at": "zone-boundary point k = (1, 0, −0.5)", "conduction_bottom_at": "zone-boundary point k = (0.5, 0.5, 0)", "least_direct_gap_eV": 1.96, "least_direct_gap_at": "zone-boundary point k = (1, 0, −0.5)", "band_gap_with_spin_orbit_eV": 1.64, "least_direct_gap_with_spin_orbit_eV": 1.78}, "structure": {"cell": {"a": 14.24, "b": 4.163, "c": 7.081, "beta": 120.29}, "sites": [["Tb", "2a", 0, 0, 0], ["Pa", "2d", 0, 0.5, 0.5], ["Se", "4i", 0.1242, 0, 0.7811], ["Se", "4i", 0.3778, 0, 0.6981]], "relaxed_in": "r²SCAN+rVV10", "starting_structure": "a calculated one from the Alexandria database"}, "ground_state": {"method": "r²SCAN+rVV10", "program": "our DFT code", "energy_above_hull_meV_per_atom": 30, "band_gap_eV": 1.16, "band_gap_with_spin_orbit_eV": 0.93, "magnetic_order_without_4f_moments": "none"}, "notes_on_the_results": {"notes": ["The gap with spin–orbit coupling is HSE06's, less the 0.23 eV that the coupling takes from the gap in VASP's r²SCAN on this structure. That is only an estimate, and may be too wide, since VASP's band edges weren't searched for. The least direct gap with it is estimated in the same way. The coupling can't be added in our DFT code, since our PAW files with 4f electrons in the core are only scalar-relativistic.", "The remaining notes are on the crystal's structure and ground state.", "The ground state's band edges weren't searched for again with spin–orbit coupling, so its gap with that may be too wide."]}, "run_times": {"this_property": ["Our DFT code, HSE06 single point with band energies (6 atoms, 108 k-points, bands at 5 k-points): 3.8 min on 16 vCPUs (Intel Xeon)."]}}